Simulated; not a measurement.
{"material": "amorphous La₀.₉Sc₀.₁O₁.₅ on Si", "family": "amorphous insulators on silicon, germanium and other cubic channels", "design": {"channel": "Si", "host": "La", "guest": "Sc", "share": 0.1, "nitrogen": 0}, "what": "one periodic stack of amorphous La₀.₉Sc₀.₁O₁.₅ and Si(001), with two interfaces", "formula": "La36Sc4O76Si88", "method": "A stack is periodic, with two abrupt interfaces on Si(001), and has no native oxide, interlayer, hydrogen or fixed charge. The insulator has just enough extra anions to take the electrons of the faces' cut bonds. The insulator was melted and quenched between the faces by the learned potential PET-MAD, with every mass set to 25 u, under restraints that keep the channel whole, its back bonds free of anions, the anions apart and the film unpolarised. Then r²SCAN relaxed it for up to about eight steps at one k-point, with the channel's inner planes held, and lined up the two sides by the potentials at their atoms. The insulator's edges are medians over 6 cells of the glass alone, which PET-MAD quenched and r²SCAN relaxed. They are from PBE0 with 1/ε∞ of exact exchange, in one snapshot of PET-MAD's zero-point and 300 K vibrations. The channel's edges are HSE06's at r²SCAN's lattice, with the valence edge raised as spin–orbit coupling raises r²SCAN's. The code is our DFT code, but for the channel's lattice and spin–orbit shift and the glass's ε∞, which are VASP's.", "check_against_measurements": {"summary": "This method failed its check, against internal photoemission from one group on 12 channels and photoemission from seven groups on silicon. Between channels, a change in the insulator's conduction edge over the channel's valence edge was 0.68 eV off (root mean square), where 0.5 was allowed and predicting no change gives 0.70. A change of insulator was 0.69 eV off for electrons, against 0.64, and 0.87 for holes, against 0.92. Without silica, both were about twice as far off as predicting no change. Against internal photoemission, the conduction edges of insulators other than silica lay 0.5 eV too low on silicon, on average, and 0.5 eV too high on germanium. Barriers for holes were 0.7 eV too high on average, and Al₂O₃'s and HfO₂'s on silicon 0.9 to 2.3 eV too high. Nine of the alloy channels weren't compared, SiGe among them. The channel's gap, which the barrier for electrons subtracts, is unchecked, as are the density, the permittivity and the bonds.", "properties": {}}, "caveats": ["The potential feels no long-range field, and it sets where the ions near the interface end up, and so the interface's dipole. Melting eight pairs again in r²SCAN moved their mean barriers by up to 0.7 eV, and the standard errors leave that out.", "A stack has a gap if r²SCAN gives it over 0.3 eV at its one k-point. The others are averaged in, and the mean is unsound if they are the majority.", "By our own rule, a cell is partly crystallised if its cations' strongest Bragg peak is over half a perfect crystal's. Glassy ones have 0.15 to 0.4 of it, and some lie between.", "The hybrid's gaps of these glasses can miss those of real films by about 2 eV either way. Silica's is 9.9 eV against a measured 8.9 (Afanas'ev and Stesmans, 2000)."], "against_photoemission": "This very pair wasn't compared. In the check's LaScO₃ on Si, the insulator's conduction edge over the channel's valence edge is 0.18 eV below one group's measured value, and the barrier for holes is within 0.1 eV of what follows from that group's gap of the insulator. This design may miss by another amount.", "this_stack": {"electron_barrier_ev": 1.686, "hole_barrier_ev": 2.188, "r2scan_gap_at_one_k_point_ev": 1.218}, "mean_of_all_stacks": {"electron_barrier_ev": 1.607, "hole_barrier_ev": 2.267, "percent_with_a_gap": 100.0}, "partly_crystallised": false, "strongest_bragg_peak_of_the_cations": 0.272, "mean_atom_of_the_channel_faces": {"bonds_to_insulator_anions": 2.0, "bonds_to_insulator_cations": 0.0, "bonds_along_the_face": 0.0, "share_with_under_four_bonds": 0.0}, "largest_force_left_ev_angstrom": 0.058, "quench_ps": 14.1, "structure_from_learned_potential": {"lattice_angstrom": [[10.88, 0.0, 0.0], [0.0, 10.88, 0.0], [0.0, 0.0, 31.327]], "sites_fractional": [["Si", 0.0333, 0.0196, 0.4388], ["Si", 0.2314, 0.2373, 0.434], ["Si", 0.013, 0.5286, 0.4334], ["Si", 0.2383, 0.7264, 0.4329], ["Si", 0.5255, 0.0279, 0.4331], ["Si", 0.7481, 0.2299, 0.4346], ["Si", 0.5369, 0.5191, 0.4371], ["Si", 0.7372, 0.7434, 0.4322], ["Si", 0.118, 0.3758, 0.3923], ["Si", 0.3764, 0.1308, 0.3913], ["Si", 0.1333, 0.8776, 0.3928], ["Si", 0.3819, 0.6155, 0.3926], ["Si", 0.6368, 0.3752, 0.3929], ["Si", 0.8859, 0.1186, 0.3925], ["Si", 0.6247, 0.8801, 0.3902], ["Si", 0.8779, 0.635, 0.3891], ["Si", 0.9984, 0.2508, 0.3476], ["Si", 0.2551, 0.0013, 0.3479], ["Si", 0.0052, 0.7579, 0.3472], ["Si", 0.2502, 0.4967, 0.3485], ["Si", 0.5035, 0.2555, 0.3483], ["Si", 0.7545, 0.0011, 0.3476], ["Si", 0.4984, 0.7503, 0.3482], ["Si", 0.7545, 0.5023, 0.3475], ["Si", 0.125, 0.125, 0.3039], ["Si", 0.375, 0.375, 0.3039], ["Si", 0.125, 0.625, 0.3039], ["Si", 0.375, 0.875, 0.3039], ["Si", 0.625, 0.125, 0.3039], ["Si", 0.875, 0.375, 0.3039], ["Si", 0.625, 0.625, 0.3039], ["Si", 0.875, 0.875, 0.3039], ["Si", 0.0, 0.0, 0.2605], ["Si", 0.25, 0.25, 0.2605], ["Si", 0.0, 0.5, 0.2605], ["Si", 0.25, 0.75, 0.2605], ["Si", 0.5, 0.0, 0.2605], ["Si", 0.75, 0.25, 0.2605], ["Si", 0.5, 0.5, 0.2605], ["Si", 0.75, 0.75, 0.2605], ["Si", 0.125, 0.375, 0.2171], ["Si", 0.375, 0.125, 0.2171], ["Si", 0.125, 0.875, 0.2171], ["Si", 0.375, 0.625, 0.2171], ["Si", 0.625, 0.375, 0.2171], ["Si", 0.875, 0.125, 0.2171], ["Si", 0.625, 0.875, 0.2171], ["Si", 0.875, 0.625, 0.2171], ["Si", 0.0, 0.25, 0.1736], ["Si", 0.25, 0.0, 0.1736], ["Si", 0.0, 0.75, 0.1736], ["Si", 0.25, 0.5, 0.1736], ["Si", 0.5, 0.25, 0.1736], ["Si", 0.75, 0.0, 0.1736], ["Si", 0.5, 0.75, 0.1736], ["Si", 0.75, 0.5, 0.1736], ["Si", 0.125, 0.125, 0.1302], ["Si", 0.375, 0.375, 0.1302], ["Si", 0.125, 0.625, 0.1302], ["Si", 0.375, 0.875, 0.1302], ["Si", 0.625, 0.125, 0.1302], ["Si", 0.875, 0.375, 0.1302], ["Si", 0.625, 0.625, 0.1302], ["Si", 0.875, 0.875, 0.1302], ["Si", 0.0041, 0.9966, 0.0856], ["Si", 0.2517, 0.2502, 0.0861], ["Si", 0.9989, 0.5037, 0.0869], ["Si", 0.2507, 0.7505, 0.0872], ["Si", 0.5007, 0.9993, 0.0871], ["Si", 0.7529, 0.2473, 0.0866], ["Si", 0.4994, 0.5011, 0.0854], ["Si", 0.7523, 0.7478, 0.0854], ["Si", 0.1296, 0.3828, 0.0447], ["Si", 0.3778, 0.1247, 0.0426], ["Si", 0.1316, 0.8726, 0.0413], ["Si", 0.3745, 0.6309, 0.0423], ["Si", 0.6286, 0.3753, 0.0432], ["Si", 0.8815, 0.1222, 0.0424], ["Si", 0.625, 0.8728, 0.0435], ["Si", 0.8818, 0.63, 0.04], ["Si", 0.9918, 0.2722, 0.0031], ["Si", 0.2737, 0.9825, 0.9988], ["Si", 0.0294, 0.734, 0.995], ["Si", 0.2336, 0.5229, 0.9993], ["Si", 0.5266, 0.2261, 0.001], ["Si", 0.7372, 0.01, 0.0013], ["Si", 0.4838, 0.7709, 0.9982], ["Si", 0.7763, 0.4785, 0.0007], ["La", 0.7689, 0.9269, 0.7016], ["O", 0.0156, 0.7231, 0.8145], ["O", 0.3476, 0.1187, 0.8717], ["O", 0.6336, 0.595, 0.5991], ["La", 0.4511, 0.2342, 0.8133], ["La", 0.7856, 0.1938, 0.6147], ["O", 0.1209, 0.4623, 0.8795], ["O", 0.3815, 0.8789, 0.9819], ["La", 0.0568, 0.6768, 0.7213], ["O", 0.5071, 0.478, 0.486], ["O", 0.0673, 0.3042, 0.7275], ["O", 0.4664, 0.3021, 0.665], ["O", 0.7877, 0.3822, 0.6681], ["O", 0.6248, 0.1581, 0.5578], ["La", 0.9926, 0.0301, 0.9157], ["O", 0.5114, 0.1211, 0.7522], ["O", 0.7469, 0.7705, 0.8194], ["O", 0.3297, 0.0915, 0.5462], ["O", 0.7754, 0.2895, 0.7585], ["La", 0.4601, 0.4762, 0.6186], ["O", 0.949, 0.5072, 0.4796], ["O", 0.5659, 0.9053, 0.8818], ["O", 0.6304, 0.0606, 0.6579], ["O", 0.4438, 0.7454, 0.7923], ["La", 0.6302, 0.2305, 0.7063], ["O", 0.223, 0.5704, 0.7705], ["O", 0.9016, 0.381, 0.8325], ["La", 0.294, 0.5228, 0.5133], ["O", 0.6351, 0.131, 0.4483], ["La", 0.0569, 0.0833, 0.7179], ["La", 0.8376, 0.1684, 0.8185], ["O", 0.6279, 0.1295, 0.8369], ["O", 0.4242, 0.664, 0.6541], ["O", 0.7667, 0.7612, 0.6568], ["O", 0.29, 0.7106, 0.8679], ["O", 0.7704, 0.9892, 0.7748], ["La", 0.1022, 0.4126, 0.8043], ["O", 0.0485, 0.2374, 0.9568], ["O", 0.1377, 0.1268, 0.453], ["O", 0.7284, 0.5129, 0.9534], ["O", 0.6003, 0.5885, 0.8709], ["O", 0.8704, 0.9525, 0.8633], ["La", 0.3888, 0.9725, 0.7196], ["La", 0.8377, 0.5817, 0.6257], ["La", 0.5684, 0.8081, 0.6302], ["O", 0.3631, 0.3687, 0.5635], ["O", 0.6046, 0.8522, 0.5528], ["La", 0.5896, 0.9162, 0.8045], ["O", 0.2648, 0.1285, 0.6925], ["O", 0.8764, 0.6032, 0.8825], ["O", 0.9855, 0.9649, 0.4839], ["O", 0.9255, 0.5262, 0.7511], ["O", 0.8048, 0.2625, 0.481], ["O", 0.8532, 0.6748, 0.5569], ["La", 0.4163, 0.5623, 0.8316], ["O", 0.4577, 0.4339, 0.7659], ["La", 0.721, 0.7566, 0.9013], ["La", 0.2269, 0.7178, 0.6152], ["La", 0.4648, 0.2309, 0.5151], ["O", 0.1517, 0.8559, 0.5598], ["La", 0.3614, 0.1322, 0.6206], ["O", 0.9911, 0.7957, 0.9497], ["O", 0.4856, 0.9914, 0.481], ["O", 0.2605, 0.4562, 0.6539], ["O", 0.2552, 0.7931, 0.7214], ["O", 0.6327, 0.1195, 0.9912], ["O", 0.4916, 0.2648, 0.9523], ["O", 0.8823, 0.0738, 0.5655], ["O", 0.4149, 0.3856, 0.8745], ["La", 0.2541, 0.2774, 0.9135], ["La", 0.6364, 0.103, 0.9084], ["O", 0.3884, 0.6586, 0.5617], ["La", 0.9248, 0.3829, 0.9058], ["La", 0.1, 0.0876, 0.5453], ["La", 0.5185, 0.4897, 0.9332], ["O", 0.0272, 0.052, 0.7921], ["O", 0.0477, 0.6332, 0.6497], ["La", 0.0139, 0.7366, 0.5197], ["O", 0.1279, 0.6214, 0.9797], ["O", 0.1534, 0.9291, 0.8665], ["La", 0.7336, 0.007, 0.5199], ["O", 0.2415, 0.2538, 0.7952], ["O", 0.3017, 0.3116, 0.471], ["Sc", 0.9072, 0.8816, 0.8039], ["O", 0.0845, 0.1926, 0.8719], ["O", 0.879, 0.1212, 0.6826], ["O", 0.5553, 0.8363, 0.7147], ["O", 0.3759, 0.9164, 0.6188], ["La", 0.3785, 0.8802, 0.5361], ["O", 0.8855, 0.3829, 0.5808], ["O", 0.9658, 0.8646, 0.7337], ["La", 0.6563, 0.6573, 0.5299], ["La", 0.0773, 0.6775, 0.8884], ["Sc", 0.8932, 0.3676, 0.7201], ["La", 0.3465, 0.9123, 0.8992], ["La", 0.8021, 0.5675, 0.8134], ["O", 0.1371, 0.5801, 0.5587], ["La", 0.2925, 0.3364, 0.7148], ["O", 0.7812, 0.7948, 0.4783], ["O", 0.156, 0.1832, 0.6095], ["O", 0.1266, 0.6257, 0.4484], ["Sc", 0.9195, 0.3624, 0.5189], ["O", 0.2914, 0.7578, 0.4797], ["O", 0.0805, 0.3006, 0.5312], ["La", 0.4235, 0.648, 0.7267], ["O", 0.3138, 0.9889, 0.7917], ["O", 0.6359, 0.6337, 0.446], ["O", 0.883, 0.3735, 0.9897], ["O", 0.3043, 0.4604, 0.9596], ["La", 0.2224, 0.8007, 0.8001], ["O", 0.2238, 0.0327, 0.9533], ["O", 0.8203, 0.1972, 0.8986], ["La", 0.116, 0.3892, 0.6017], ["O", 0.7715, 0.9632, 0.9534], ["O", 0.5374, 0.7105, 0.955], ["Sc", 0.1812, 0.0928, 0.8284]]}, "structure_after_r2scan": {"lattice_angstrom": [[10.88, 0.0, 0.0], [0.0, 10.88, 0.0], [0.0, 0.0, 31.327]], "sites_fractional": [["Si", 0.0282, 0.0168, 0.4376], ["Si", 0.2253, 0.236, 0.4336], ["Si", 0.01, 0.5273, 0.4322], ["Si", 0.2354, 0.7239, 0.4319], ["Si", 0.5205, 0.0262, 0.4329], ["Si", 0.7422, 0.2292, 0.4345], ["Si", 0.5315, 0.5172, 0.4361], ["Si", 0.7326, 0.7415, 0.4326], ["Si", 0.115, 0.3747, 0.3915], ["Si", 0.3728, 0.1307, 0.3913], ["Si", 0.1312, 0.8764, 0.3923], ["Si", 0.3786, 0.6145, 0.3916], ["Si", 0.6334, 0.3742, 0.3924], ["Si", 0.8815, 0.1185, 0.3925], ["Si", 0.6218, 0.8792, 0.3903], ["Si", 0.8746, 0.6353, 0.389], ["Si", 0.9963, 0.2487, 0.3472], ["Si", 0.2536, 0.0004, 0.3475], ["Si", 0.0036, 0.7564, 0.3469], ["Si", 0.2482, 0.4951, 0.3478], ["Si", 0.5016, 0.2536, 0.3481], ["Si", 0.7524, 0.9998, 0.3475], ["Si", 0.4975, 0.7488, 0.3478], ["Si", 0.7527, 0.5014, 0.3474], ["Si", 0.125, 0.125, 0.3039], ["Si", 0.375, 0.375, 0.3039], ["Si", 0.125, 0.625, 0.3039], ["Si", 0.375, 0.875, 0.3039], ["Si", 0.625, 0.125, 0.3039], ["Si", 0.875, 0.375, 0.3039], ["Si", 0.625, 0.625, 0.3039], ["Si", 0.875, 0.875, 0.3039], ["Si", 0.0, 0.0, 0.2605], ["Si", 0.25, 0.25, 0.2605], ["Si", 0.0, 0.5, 0.2605], ["Si", 0.25, 0.75, 0.2605], ["Si", 0.5, 0.0, 0.2605], ["Si", 0.75, 0.25, 0.2605], ["Si", 0.5, 0.5, 0.2605], ["Si", 0.75, 0.75, 0.2605], ["Si", 0.125, 0.375, 0.2171], ["Si", 0.375, 0.125, 0.2171], ["Si", 0.125, 0.875, 0.2171], ["Si", 0.375, 0.625, 0.2171], ["Si", 0.625, 0.375, 0.2171], ["Si", 0.875, 0.125, 0.2171], ["Si", 0.625, 0.875, 0.2171], ["Si", 0.875, 0.625, 0.2171], ["Si", 0.0, 0.25, 0.1736], ["Si", 0.25, 0.0, 0.1736], ["Si", 0.0, 0.75, 0.1736], ["Si", 0.25, 0.5, 0.1736], ["Si", 0.5, 0.25, 0.1736], ["Si", 0.75, 0.0, 0.1736], ["Si", 0.5, 0.75, 0.1736], ["Si", 0.75, 0.5, 0.1736], ["Si", 0.125, 0.125, 0.1302], ["Si", 0.375, 0.375, 0.1302], ["Si", 0.125, 0.625, 0.1302], ["Si", 0.375, 0.875, 0.1302], ["Si", 0.625, 0.125, 0.1302], ["Si", 0.875, 0.375, 0.1302], ["Si", 0.625, 0.625, 0.1302], ["Si", 0.875, 0.875, 0.1302], ["Si", 0.0022, 0.9975, 0.0861], ["Si", 0.2501, 0.251, 0.0864], ["Si", 0.9968, 0.5045, 0.0868], ["Si", 0.2496, 0.7508, 0.0876], ["Si", 0.4984, 0.0004, 0.0872], ["Si", 0.7514, 0.2471, 0.0868], ["Si", 0.4975, 0.5019, 0.086], ["Si", 0.7504, 0.7485, 0.0857], ["Si", 0.1259, 0.3808, 0.0451], ["Si", 0.3723, 0.1239, 0.0427], ["Si", 0.1279, 0.8724, 0.0424], ["Si", 0.3704, 0.6285, 0.0427], ["Si", 0.6229, 0.3732, 0.0443], ["Si", 0.8775, 0.1202, 0.0425], ["Si", 0.6197, 0.8709, 0.044], ["Si", 0.8754, 0.6286, 0.0398], ["Si", 0.9867, 0.271, 0.0037], ["Si", 0.2682, 0.9806, 0.999], ["Si", 0.0246, 0.7343, 0.9965], ["Si", 0.2273, 0.5218, 0.9997], ["Si", 0.5204, 0.2258, 0.0014], ["Si", 0.7296, 0.0092, 0.0022], ["Si", 0.4773, 0.7694, 0.9989], ["Si", 0.7681, 0.4743, 0.0014], ["La", 0.7516, 0.9149, 0.7019], ["O", 0.9818, 0.7146, 0.8161], ["O", 0.323, 0.1092, 0.8657], ["O", 0.6186, 0.5831, 0.5983], ["La", 0.4317, 0.2434, 0.8129], ["La", 0.7768, 0.185, 0.6151], ["O", 0.0991, 0.4594, 0.8808], ["O", 0.3755, 0.8771, 0.9823], ["La", 0.0299, 0.6668, 0.7173], ["O", 0.5016, 0.4763, 0.485], ["O", 0.0447, 0.2954, 0.7295], ["O", 0.4496, 0.2876, 0.6666], ["O", 0.7628, 0.3699, 0.6672], ["O", 0.6144, 0.1555, 0.558], ["La", 0.9715, 0.0282, 0.9149], ["O", 0.4766, 0.105, 0.7546], ["O", 0.7184, 0.7688, 0.8176], ["O", 0.3162, 0.0833, 0.5456], ["O", 0.7457, 0.2871, 0.7585], ["La", 0.4497, 0.4617, 0.6201], ["O", 0.9458, 0.5055, 0.4781], ["O", 0.5394, 0.9047, 0.8821], ["O", 0.6134, 0.0443, 0.6581], ["O", 0.402, 0.7622, 0.7893], ["La", 0.6098, 0.206, 0.7074], ["O", 0.1926, 0.5729, 0.7695], ["O", 0.8777, 0.3802, 0.8332], ["La", 0.287, 0.5201, 0.5133], ["O", 0.6299, 0.1294, 0.4475], ["La", 0.0405, 0.0715, 0.7233], ["La", 0.8111, 0.1719, 0.8183], ["O", 0.6039, 0.1325, 0.8382], ["O", 0.411, 0.6495, 0.6533], ["O", 0.7558, 0.7494, 0.6575], ["O", 0.2641, 0.7115, 0.8675], ["O", 0.7428, 0.9868, 0.7745], ["La", 0.0782, 0.4124, 0.8025], ["O", 0.0384, 0.2359, 0.9568], ["O", 0.1318, 0.1246, 0.4515], ["O", 0.7165, 0.4982, 0.9538], ["O", 0.5781, 0.5875, 0.8705], ["O", 0.8404, 0.9351, 0.8672], ["La", 0.3593, 0.9559, 0.7156], ["La", 0.8199, 0.5653, 0.6248], ["La", 0.5536, 0.7966, 0.6306], ["O", 0.3539, 0.3617, 0.5637], ["O", 0.5921, 0.8462, 0.553], ["La", 0.5637, 0.9199, 0.804], ["O", 0.2416, 0.1202, 0.69], ["O", 0.8543, 0.6016, 0.8843], ["O", 0.9802, 0.96, 0.4822], ["O", 0.9041, 0.5151, 0.7495], ["O", 0.7959, 0.2647, 0.4808], ["O", 0.8394, 0.6474, 0.5542], ["La", 0.3957, 0.5712, 0.8321], ["O", 0.4311, 0.4392, 0.7684], ["La", 0.7031, 0.7615, 0.9001], ["La", 0.215, 0.7108, 0.6168], ["La", 0.4534, 0.2235, 0.5153], ["O", 0.1393, 0.8475, 0.5593], ["La", 0.3435, 0.1244, 0.6201], ["O", 0.9864, 0.798, 0.9516], ["O", 0.4813, 0.9891, 0.4809], ["O", 0.2466, 0.4465, 0.6549], ["O", 0.2256, 0.7729, 0.7097], ["O", 0.6266, 0.1194, 0.9923], ["O", 0.485, 0.262, 0.9523], ["O", 0.8694, 0.0597, 0.5656], ["O", 0.3948, 0.3872, 0.8734], ["La", 0.2322, 0.2794, 0.9108], ["La", 0.618, 0.0986, 0.9091], ["O", 0.3803, 0.6557, 0.5612], ["La", 0.9034, 0.38, 0.9062], ["La", 0.085, 0.0814, 0.5443], ["La", 0.5069, 0.4867, 0.932], ["O", 0.9847, 0.0549, 0.7967], ["O", 0.0291, 0.613, 0.6472], ["La", 0.0007, 0.7271, 0.5201], ["O", 0.1229, 0.6225, 0.9811], ["O", 0.1282, 0.928, 0.8643], ["La", 0.7196, 1.0, 0.5202], ["O", 0.2196, 0.255, 0.7962], ["O", 0.2925, 0.31, 0.4713], ["Sc", 0.8777, 0.8792, 0.8053], ["O", 0.0627, 0.1922, 0.872], ["O", 0.8576, 0.1147, 0.6855], ["O", 0.5348, 0.8244, 0.7126], ["O", 0.3587, 0.9072, 0.6214], ["La", 0.3668, 0.874, 0.536], ["O", 0.8762, 0.3708, 0.5824], ["O", 0.9478, 0.8584, 0.7375], ["La", 0.6394, 0.6501, 0.5297], ["La", 0.0545, 0.6737, 0.8895], ["Sc", 0.8687, 0.354, 0.7192], ["La", 0.3221, 0.9079, 0.8979], ["La", 0.7867, 0.5687, 0.8131], ["O", 0.1274, 0.5727, 0.5577], ["La", 0.27, 0.322, 0.714], ["O", 0.7735, 0.7907, 0.4794], ["O", 0.1396, 0.1777, 0.6076], ["O", 0.1233, 0.6244, 0.4471], ["Sc", 0.9078, 0.3654, 0.5194], ["O", 0.2913, 0.7524, 0.4785], ["O", 0.0643, 0.2949, 0.5294], ["La", 0.3943, 0.6395, 0.7257], ["O", 0.2228, 0.9882, 0.7741], ["O", 0.6305, 0.6316, 0.4447], ["O", 0.8792, 0.3737, 0.9914], ["O", 0.2941, 0.4583, 0.9594], ["La", 0.183, 0.7956, 0.7973], ["O", 0.2154, 0.03, 0.9537], ["O", 0.8013, 0.192, 0.8992], ["La", 0.1031, 0.384, 0.6007], ["O", 0.7604, 0.9609, 0.9543], ["O", 0.5314, 0.7066, 0.9562], ["Sc", 0.154, 0.0916, 0.8271]]}, "definitions": "The barrier for holes is the channel's valence edge less the insulator's, and that for electrons is the insulator's conduction edge less the channel's. By our own rule, the glass's valence edge passes over one filled level for every 20 anions, which in oxides usually puts it 0.2 to 0.7 eV under the highest, and with nitrogen can put it further. Its conduction edge passes over up to as many empty levels that are spread over fewer than ten atoms.", "run_times": ["r²SCAN and HSE06 on the channel's crystal in our DFT code (8 atoms): 26 s on 16 vCPUs (Intel Xeon).", "melt, quench and vibrations of the glass with PET-MAD, 6 runs (95 atoms): 1,626 to 1,825 s each on 4 vCPUs (AMD EPYC).", "r²SCAN relaxation of the glass in our DFT code, 6 runs (95 atoms): 167 to 710 s each on 16 vCPUs (AMD EPYC, Intel Xeon).", "levels of the glass in our DFT code, once with HSE06 and twice with dielectric-dependent PBE0, 6 runs (95 atoms): 281 to 521 s each on 16 vCPUs (AMD EPYC).", "melt and quench of the insulator on the channel with PET-MAD, 10 runs (204 atoms): 516 to 939 s each on 16 vCPUs (AMD EPYC, Intel Xeon).", "r²SCAN relaxation of the stack in our DFT code, 10 runs (204 atoms): 164 to 266 s each on 16 vCPUs (AMD EPYC, Intel Xeon)."]}